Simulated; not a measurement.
{"formula": "ZnAs", "space_group": "Imm2", "property": "optical response and colour of a metal", "method": {"name": "r²SCAN", "program": "dft", "known_error": "In our tests on 21 metals, its reflectance near 633 nm missed the measured one by 4 percentage points in the median, but by 19 to 28 in copper, TiN and AuAl₂, and in an earlier test by 38 in VN."}, "notes": ["The spectrum is that of independent particles, without local fields or spin–orbit coupling. The free electrons' damping isn't calculated, but taken as 0.1 eV. The transitions between bands are smeared by 0.1 eV, and their lifetimes, which would smooth peaks and dips, are left out.", "The lowest plasmon is taken as the first energy at which ε₁ rises through zero with an ε₂ under 2, or under 5 if that zero is sharp. The strongest peak of energy loss can lie far higher. Over 8 eV ε₁ often grazes zero, so the plasmon can be many eV wide, and another zero could have counted. Its energy hasn't been tested against measurement."], "values": {"unscreened_plasma_energy_of_free_electrons_eV": 5.6, "least_unscreened_plasma_energy_over_polarisations_eV": 1.76, "polarisation_of_plasmon_and_onset": "along a", "lowest_plasmon_eV": 15.07, "interband_onset_eV": null, "reflectance_percent": {"450 nm": 33, "550 nm": 49, "633 nm": 50, "650 nm": 50}, "permittivity_at_633_nm": {"ε1": 0.39, "ε2": 4.4}, "dip_in_reflectance": {"wavelength_nm": 450, "reflectance_percent": 33}, "interband_ε2": {"0.5 eV": 9.6, "0.75 eV": 10, "1 eV": 6.9, "1.25 eV": 5.0, "1.5 eV": 4.8, "2 eV": 3.9, "3 eV": 7.0, "5 eV": 11}, "colour_CIELAB": {"L*": 75, "a*": -5, "b*": 13, "C*": 14}, "sunlight_absorbed_by_an_opaque_piece_percent": 51, "daylight_through_a_10_nm_film_percent": 46, "width_of_hyperbolic_range_eV": 2.08, "absorption_of_a_small_sphere_in_water_um2_per_um3": {"400 to 700 nm": 16, "700 to 1350 nm": 4.5}, "mean_interband_ε2_from_800_to_2500_nm": 7.2}, "structure": {"cell": {"a": 2.93, "b": 4.152, "c": 6.691}, "sites": [["Zn", "2a", 0, 0, 0], ["As", "2b", 0, 0.5, 0.1904]], "relaxed_in": "r²SCAN", "starting_structure": "a calculated one from the Alexandria database"}, "ground_state": {"method": "r²SCAN", "program": "dft", "energy_above_hull_meV_per_atom": 88, "magnetic_order": "none"}, "notes_on_the_results": {"notes": ["A reflectance is a flat surface's at normal incidence, and the colour is that of its mirror reflection in daylight. They and ε are means over polarisations. The film is free-standing, and the sunlight is AM1.5G. The sphere is far smaller than the wavelength, and a value for a range is a mean over photon energy. The dip is the lowest clear local minimum from 390 to 750 nm, and its place is only rough.", "The crystal is so anisotropic that the film is calculated from the whole tensor of ε, and not from its mean. The film's value is the daylight that passes through flat grains which are much wider than the wavelength, averaged over all their orientations, for unpolarised light that falls face on. A single crystal 10 nm thick would pass 34 to 56%, depending on its orientation. A film whose grains are far smaller than its thickness would pass 46%, by Bruggeman's effective medium. We haven't tested either model of the grains against a measured film, and grains of a size between them can give a value outside both.", "The free electrons' plasma energy is 5.60 eV (9.0 along a, 3.2 along b and 1.8 along c). The plasmon is given for light polarised along a, where the crystal conducts best. That polarisation's ε₁ first rises through zero at 3.29 eV, but with an ε₂ of 6.1 that is too damped to count as a plasmon. The lowest zero that is sharp, or has little loss, is the plasmon at 15.07 eV. By axis, the lowest plasmons are: none under 8 eV (a zero at 3.29 eV is too damped) along a, 1.07 eV along b and none under 8 eV (a zero at 0.48 eV is too damped) along c.", "Up to 8 eV, the mean ε₂ of the transitions between bands has a local peak of 23 at 4.4 eV. For light polarised along a, the ε₂ of the transitions between bands is already over 1 at 0.3 eV, the lowest energy that is looked at, so no onset is given. A clear window, in which it stays under 1 just above the plasmon, is looked for only where the plasmon lies under 5 eV.", "At 633 nm, by axis, ε is −17 + 3.9i along a, 6.5 + 5.3i along b and 12 + 4.0i along c. Depending on the polarisation, it reflects 90% along a, 27% along b and 32% along c, a contrast of 64 points by the unrounded values.", "Between 0.5 and 5 eV, a small sphere of it in water absorbs with its most prominent peak at 2.61 eV, where its cross-section for each volume is 46 μm² per μm³ and ε is −3.6 + 2.2i for the polarisation that absorbs most. The sphere's plasmon needs ε₁ near −3.5 and a small ε₂.", "From 0.58 eV to 2.66 eV the crystal is hyperbolic: ε₁ is negative for one polarisation and positive for another, and in both larger in size than ε₂. The loss matters least at 1.53 eV, where ε is −32 + 7.8i along a, 5.1 + 6.0i along b and 13 + 3.2i along c. Its lower end is set by the positive ε₁, and just beyond it ε is 3.8 + 3.8i along c. Its upper end is set by the negative ε₁, and just beyond it ε is −2.3 + 2.5i along a.", "The remaining notes are on the crystal's structure and ground state.", "Another structure of this formula, a measured one (COD 4340532) in space group Pbca, lies 65 meV per atom below the crystal."]}, "run_times": {"this_property": ["r²SCAN single point with independent-particle optics (2 atoms, 1,536 k-points, 768-point k-mesh for the optics, 27 bands, k·p interpolation between the k-points): 32 s on 4 vCPUs (Intel Xeon)."]}}